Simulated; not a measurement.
{"property": "capture of carriers at a defect's level", "host": "diamond", "formula": "C", "space_group": "Fd-3m", "defect": "B on a site of C next to Sn on a site of C", "symbol": "B_C–Sn_C", "level": "(0/-1)", "series": ["Capture at the levels of B_C–Sn_C in diamond", "Capture at the (0/-1) level of B_C in diamond, alone and with a neighbouring defect", "Capture at the (0/-1) level of Sn_C in diamond, alone and with a neighbouring defect"], "method": "Every value is calculated by DFT, and not measured, in our plane-wave PAW DFT code. Each is under its method's name: the screened hybrid HSE06; DD-r²SCAN, which is r²SCAN with a share of 1/ε∞ = 0.173 of unscreened exact exchange; the middle-range hybrid HISS; or plain r²SCAN, whose gap is too narrow. The cell has 216 sites, on r²SCAN's lattice, with a shifted 2×2×2 k-mesh and smooth cutoffs centred on 390 eV (HSE06, DD-r²SCAN, HISS and r²SCAN). Each charge's start came from a search of many sites, shapes and spins in r²SCAN and HSE06, on an earlier build. HSE06 relaxed those starts. To find two states that a downhill path joins, one charge's structure is then given the other charge and relaxed. Each method relaxed both states at those spins, and followed each along the line through the minima, with closed shells kept unpolarised. Lower electronic states were searched for at both minima's structures, and not at the other points. The points take a looser SCF tolerance than the default, which moved a test's energy by under 0.2 meV. Where the carrier leaves its orbital on the defect, the difference of the two curves is extended as a straight line. Levels have Kumagai and Oba's correction (Phys. Rev. B 89, 195205), and count from that method's own band edges. Cross-sections follow Alkauskas, Yan and Van de Walle (Phys. Rev. B 90, 075202), on each method's anharmonic curves. All take HSE06's electron–phonon coupling with the bands within 26 meV of the edge, uncorrected for the cell's charge, and a point charge's Sommerfeld factor at HSE06's harmonic mean mass. That analysis is by our own code. There is no spin–orbit coupling, dispersion term, vibrational entropy or narrowing of the gap by vibrations.", "lab_check": {"result": "This kind missed most of the marks that were set before it was compared with measurements. Only its levels passed. The figures are HSE06's, mostly for Si, Ge and GaN, and no gate oxide or silicon nitride was checked.", "levels": "Passed in HSE06 and DD-r²SCAN, and missed in the other two. 55 of 57 were found, and missed by 0.13 eV on average (10% of the gap), and by up to 0.67. DD-r²SCAN's missed by 0.13, HISS's by 0.18 and r²SCAN's by 0.28. Differences within a host missed by 0.14 eV, which is 90% of their mean size, though those over 0.2 eV had the right sign in 93% of pairs. The only three in oxides (Ga₂O₃ and ZnO) were all about 0.4 eV too shallow (34 to 71% of their depth). HSE06's gaps of GaN and AlN are 8% too narrow, and the other hybrids' 5 to 16% too wide. Oxides' gaps may be further off.", "relaxation_energies": "Missed. 20 were too large by 0.17 eV on average (53% of the measured mean), as an offset and not a factor, and the other hybrids' were larger still. In GaN about 0.07 eV of that comes from how the measured ones are defined. Changes within a host were good to 28%, and those over 0.1 eV had the right sign in 96% of pairs. Ten phonon energies were 37% too low, largely as they leave out the ions beyond the cell.", "light": "Missed. All 16 energies were too low, by 0.45 eV on average (17%; DD-r²SCAN's missed by 12% and HISS's by 11%) and by up to 1.3 in ZnO, though changes over 0.2 eV within a host all had the right sign. Ten widths in GaN were within 11% on average, but their order was unreliable.", "cross_sections": "Missed badly. 30 of 44 got a value. The 16 that release under three times their relaxation energy were off by a median factor of 10, and by up to 10⁵. The other 14 were off by a median factor of about 6,000, and by up to 10¹⁰ or more, nearly all too low, as were all 7 at attractive centres.", "barriers": "Missed. The cross-sections' own had a value for only 11, which missed by 0.02 eV on average, or as much as their size. Of the 16 classical barriers on the curves, 8 were under 0.1 eV, and the rest were 0.12 to 2.3 eV. So a high barrier or a small cross-section here doesn't show that the real capture is slow."}, "known_error": "A random sample, of 69 levels of 25 defects, was repeated in HSE06 in a cell about twice as large, at one k-point. In gaps over 2 eV the levels moved by 0.3% of the gap on average, the relaxation energies by 1.5% of their mean and the barriers by 5% of theirs. In narrower gaps those were 1.3%, 7% and 27%, the last mostly in a few cases. Cross-sections typically moved under twofold, but at worst by over 10⁵ (in Ge). By the later, fuller set of those repeats, about one in nine distances between the minima, and one in seven Huang–Rhys factors, moved by 10% or more. Searching 26 crossings in all coordinates changed their barriers by about 20% of their mean, and lowered 5 by over 0.1 eV. In a small cell, VASP's HSE06 repeated 172 sums of the two relaxation energies to 0.3% of their mean in the wider gaps, and to 0.5% in the narrower. In one more it ended in another electronic state, and was 55% higher. A barrier that rests on an extended curve is rough. Searching 61 defects again, with three times the random moves, found a lower state at 7 of their 183 stable charges (4%).", "definitions": "Q is the mass-weighted distance along the straight line from the higher charge's minimum (x = 0) to the lower's (x = 1). A charge's relaxation energy is its energy at the other's structure above its own minimum. Its phonon energy is from the cell's curvature along Q about that minimum, and its Huang–Rhys factor counts the phonons in its relaxation. A barrier on the curves is the least classical energy at which the two states meet, with the carrier at its band's edge. Tunnelling or a crossing off the line can make a real activation energy far lower, and a repulsive centre's field adds to it. Marcus's is (released − λ)²/4λ, for the mean relaxation energy λ, where the two are within twofold. A capture is inverted if it releases more than the final charge's relaxation energy. Light's energies are vertical ones, between the level and that band's edge. They're given where they lie in the gap and both charges keep the carrier on the defect, and don't show that it glows. A width is at half height, for a Gaussian. It takes one vibration along the line for all those in the cell, and so is narrower than they would give wherever soft and stiff ones both take part. A cross-section is for direct capture by many phonons alone, into one final structure, and is the coefficient over √(3kT/m), with the density-of-states mass. It leaves out capture through excited or hydrogen-like states, other vibrations, Auger capture and light, so a real one can be far larger. The carrier is taken to be in its band, though many oxides trap holes by themselves. A host's atom between the sites, with an empty site beside it, has sometimes just swung aside by about 1 Å, with its bonds whole. A small v is a vacancy.", "notes_with_values_in_HSE06_unless_they_name_another_method": ["Some of these results are doubtful; see the notes after them."], "band_gap_eV": {"HSE06": 5.29, "DD-r²SCAN": 5.59, "HISS": 6.02, "r²SCAN": 4.36}, "level_above_valence_band_eV": {"HSE06": 2.44, "DD-r²SCAN": 2.61, "HISS": 2.78, "r²SCAN": 2.02}, "distance_between_the_minima_u½Å": {"HSE06": 0.58, "DD-r²SCAN": 0.58, "HISS": 0.58, "r²SCAN": 0.57}, "longest_move_of_an_atom_Å": {"HSE06": 0.09, "DD-r²SCAN": 0.08, "HISS": 0.09, "r²SCAN": 0.08}, "states": [{"charge": 0, "net_spin_μB": 1, "structure_in_HSE06": "One Sn lies on a 4-fold site of C, with 6 C at 1.89 to 2.56 Å and 1 B at 1.94 Å. One B lies 0.46 Å from a 4-fold site of C, with 3 C at 1.54 Å and 1 Sn at 1.94 Å. Those two atoms are 1.94 Å apart.", "relaxation_energy_eV": {"HSE06": 0.32, "DD-r²SCAN": 0.32, "HISS": 0.34, "r²SCAN": 0.3}, "phonon_energy_meV": {"HSE06": 87, "DD-r²SCAN": 88, "HISS": 90, "r²SCAN": 86}, "Huang_Rhys_factor": {"HSE06": 3.7, "DD-r²SCAN": 3.7, "HISS": 3.8, "r²SCAN": 3.4}}, {"charge": -1, "net_spin_μB": 0, "structure_in_HSE06": "One Sn lies on a 4-fold site of C, with 1 B at 1.88 Å and 3 C at 1.89 Å. One B lies 0.38 Å from a 4-fold site of C, with 3 C at 1.54 Å and 1 Sn at 1.88 Å. Those two atoms are 1.88 Å apart.", "relaxation_energy_eV": {"HSE06": 0.34, "DD-r²SCAN": 0.35, "HISS": 0.37, "r²SCAN": 0.32}, "phonon_energy_meV": {"HSE06": 95, "DD-r²SCAN": 96, "HISS": 98, "r²SCAN": 94}, "Huang_Rhys_factor": {"HSE06": 3.6, "DD-r²SCAN": 3.6, "HISS": 3.8, "r²SCAN": 3.4}}], "electron_capture": {"reaction": "B_C–Sn_C(0) + e⁻ → B_C–Sn_C(-1)", "centre": "neutral", "energy_released_eV": {"HSE06": 2.86, "DD-r²SCAN": 2.98, "HISS": 3.24, "r²SCAN": 2.33}, "barrier_on_the_curves_eV": {"HSE06": "over 2.5", "DD-r²SCAN": "over 2.5", "HISS": "over 2.5", "r²SCAN": "over 2.5"}, "Marcus's_barrier_eV": {"HSE06": "over 2.5", "DD-r²SCAN": "over 2.5", "HISS": "over 2.5", "r²SCAN": "over 2.5"}, "emitted_light_eV": {"HSE06": 2.51, "DD-r²SCAN": 2.63, "HISS": 2.87, "r²SCAN": 2.01}, "its_width_at_0_K_eV": {"HSE06": 0.42, "DD-r²SCAN": 0.43, "HISS": 0.44, "r²SCAN": 0.4}, "absorbed_light_that_frees_the_carrier_eV": {"HSE06": 3.17, "DD-r²SCAN": 3.3, "HISS": 3.58, "r²SCAN": 2.63}, "doubts_on_the_cross_section": "In HSE06 the capture releases over three times its relaxation energy, where one vibration gives far too little, and other routes usually take over.", "direct_multiphonon_cross_section_at_300_K_cm²": {"HSE06": "under 1e-24", "DD-r²SCAN": "under 1e-24", "HISS": "under 1e-24", "r²SCAN": "under 1e-24"}, "in_HSE06": {"coupling_eV_per_u½Å": 0.058, "coupling_taken_at": "B_C–Sn_C(-1)", "Sommerfeld_factor_at_300_K": 1.0}}, "hole_capture": {"reaction": "B_C–Sn_C(-1) + h⁺ → B_C–Sn_C(0)", "centre": "attractive", "energy_released_eV": {"HSE06": 2.44, "DD-r²SCAN": 2.61, "HISS": 2.78, "r²SCAN": 2.02}, "barrier_rests_on_an_extended_curve_in": "HSE06, DD-r²SCAN and r²SCAN", "barrier_on_the_curves_eV": {"HSE06": "over 2.5", "DD-r²SCAN": "over 2.5", "HISS": "over 2.5", "r²SCAN": "over 2.5"}, "Marcus's_barrier_eV": {"HSE06": "over 2.5", "DD-r²SCAN": "over 2.5", "HISS": "over 2.5", "r²SCAN": 2.39}, "emitted_light_eV": {"HSE06": 2.12, "DD-r²SCAN": 2.29, "HISS": 2.44, "r²SCAN": 1.73}, "its_width_at_0_K_eV": {"HSE06": 0.39, "DD-r²SCAN": 0.4, "HISS": 0.41, "r²SCAN": 0.38}, "absorbed_light_that_frees_the_carrier_eV": {"HSE06": 2.78, "DD-r²SCAN": 2.96, "HISS": 3.15, "r²SCAN": 2.34}, "doubts_on_the_cross_section": "In HSE06 the capture releases over three times its relaxation energy, where one vibration gives far too little, and other routes usually take over. An attractive centre often captures much faster through its hydrogen-like states.", "direct_multiphonon_cross_section_at_300_K_cm²": {"HSE06": "under 1e-24", "DD-r²SCAN": "under 1e-24", "HISS": "under 1e-24", "r²SCAN": 2.4e-24}, "in_HSE06": {"coupling_eV_per_u½Å": 0.055, "coupling_taken_at": "B_C–Sn_C(0)", "Sommerfeld_factor_at_300_K": 16.0}}, "agreement_between_methods": {"the_level_lies": {"in the gap's lower half": "HSE06, DD-r²SCAN, HISS and r²SCAN"}, "the_lower_barrier_on_the_curves_is": {"neither, within 0.05 eV or both too high": "HSE06, DD-r²SCAN, HISS and r²SCAN"}, "the_electron's_capture_is": {"inverted": "HSE06, DD-r²SCAN, HISS and r²SCAN"}, "the_hole's_capture_is": {"inverted": "HSE06, DD-r²SCAN, HISS and r²SCAN"}, "range_of_λ_among_the_hybrids_as_percent_of_its_mean": 7}, "atoms_in_HSE06": {"orbital_that_takes_the_carrier": "By Löwdin's projections at x = 0.5 and one k-point, which can make like atoms differ, it has 34% on B1 (mostly p) and 22% on Sn1 (mostly p), and 2% on the half of the atoms that is furthest from the defect.", "bonds_and_near_distances_that_change_most_Å_from_0_to_-1": ["Sn1–B1 1.943 → 1.881", "C3–Sn1 2.556 → 2.602", "C2–Sn1 2.556 → 2.602", "C1–Sn1 2.556 → 2.602", "C3–C8 1.535 → 1.503", "C7–C2 1.535 → 1.503"], "columns": "atom | place at x = 0, in Å from the defect's middle | move to x = 1, in Å | moments at x = 0 and 1, in μB", "nearest_atoms": ["Sn1 | 0.56 -0.56 -0.56 | 0.01 -0.01 -0.01 | 0.21 0.00", "B1 | -0.56 0.56 0.56 | 0.05 -0.05 -0.05 | 0.22 0.00", "C1 | -1.25 -0.64 1.25 | -0.02 0.03 0.02 | 0.05 0.00", "C2 | 0.64 1.25 1.25 | -0.03 0.02 0.02 | 0.05 0.00", "C3 | -1.25 1.25 -0.64 | -0.02 0.02 0.03 | 0.05 0.00", "C4 | 1.67 0.50 -1.67 | 0.02 -0.02 -0.02 | 0.02 0.00", "C5 | -0.50 -1.67 -1.67 | 0.02 -0.02 -0.02 | 0.02 0.00", "C6 | 1.67 -1.67 0.50 | 0.02 -0.02 -0.02 | 0.02 0.00", "C7 | -0.29 2.11 2.11 | 0.00 0.01 0.01 | 0.04 0.00", "C8 | -2.11 2.11 0.29 | -0.01 0.01 0.00 | 0.04 0.00"]}, "curves_in_HSE06": {"columns": "x | Q in u½Å | the cell's energy in eV above its own minimum, of B_C–Sn_C(0) | of B_C–Sn_C(-1). Brackets mark a point that the curve leaves out, as one charge's electrons are changing their state there or before it, and a dash one that wasn't obtained.", "points": ["-3.20 | -1.86 | 2.552 | 4.786", "-2.26 | -1.31 | 1.373 | 3.143", "-1.44 | -0.83 | 0.583 | 1.864", "-0.67 | -0.39 | 0.133 | 0.923", "0.00 | 0.00 | 0.000 | 0.343", "0.25 | 0.14 | 0.019 | 0.196", "0.50 | 0.29 | 0.078 | 0.088", "0.75 | 0.43 | 0.177 | 0.022", "1.00 | 0.58 | 0.318 | 0.000", "1.63 | 0.94 | 0.864 | 0.147", "2.26 | 1.31 | 1.706 | 0.611", "2.89 | 1.67 | 2.851 | 1.410", "3.53 | 2.05 | (4.264) | 2.610"]}, "host_crystal": {"primitive_cell_Å": ["0.0000 1.7799 -1.7799", "-1.7799 -1.7799 0.0000", "0.0000 1.7799 1.7799"], "supercell_matrix": [[-3, 0, 3], [-3, 0, -3], [-3, -6, -3]], "nearest_image_Å": 10.7, "means_over_directions_in_r²SCAN": {"optical_permittivity": 5.78, "static_permittivity": 5.78}, "masses_of_one_band_and_valley_in_HSE06": {"electron": {"density_of_states": 0.48, "harmonic_mean": 0.37}, "hole": {"density_of_states": 0.61, "harmonic_mean": 0.33}}}, "notes_on_the_results": {"notes_with_values_in_HSE06_unless_they_name_another_method": ["In the search for starts this pair at -1 lay above its separated parts at every Fermi level, so there it isn't bound, and would last only while they can't move."]}, "run_times": ["HSE06 relaxation and search for lower electronic states in our DFT code, 3 runs (216 atoms): 22 to 28 s each on one H100.", "HSE06 in our DFT code: both charges' relaxations, the points of both curves, and the searches for lower electronic states (216 atoms): 184 s on one H100.", "HSE06 relaxation of the perfect supercell, and band edges in the primitive cell, in our DFT code (216 atoms): 9 s on one H200.", "HSE06 electron–phonon couplings with the band edges in our DFT code (216 atoms): 100 s on one H100.", "DD-r²SCAN in our DFT code: both charges' relaxations, the points of both curves, and the searches for lower electronic states (216 atoms): 207 s on one H100.", "DD-r²SCAN relaxation of the perfect supercell, and band edges in the primitive cell, in our DFT code (216 atoms): 15 s on one H200.", "HISS in our DFT code: both charges' relaxations, the points of both curves, and the searches for lower electronic states (216 atoms): 271 s on one H100.", "HISS relaxation of the perfect supercell, and band edges in the primitive cell, in our DFT code (216 atoms): 27 s on one H200.", "r²SCAN in our DFT code: both charges' relaxations, the points of both curves, and the searches for lower electronic states (216 atoms): 1,303 s on 32 vCPUs (AMD EPYC 9755).", "r²SCAN relaxation of the perfect supercell, and band edges in the primitive cell, in our DFT code (216 atoms): 27 s on 32 vCPUs (Intel Xeon)."]}